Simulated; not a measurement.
{"formula": "Hf3PtAu2Zn3", "space_group": "P-62m", "property": "Mössbauer parameters", "of": {"nucleus": "197Au"}, "method": {"name": "r²SCAN", "program": "dft", "known_error": "Those of linear gold(I) were 11 to 38% too small, and those of square-planar gold(III) up to 1.9 mm/s off, most of all where the measured one is near zero."}, "notes": ["Spin–orbit coupling is left out, which can move the gradients at and beside Hf, Pt and Au. In our tests it moved some heavy elements' by next to nothing, and Bi's in Bi₂Se₃ by over half.", "The line was fitted to shifts from −1.47 to +2.45 mm/s, so one outside that range may be further off."], "values": {"sites": {"Au": {"isomer_shift_mm_per_s": null, "quadrupole_splitting_mm_per_s": 2.66, "Vzz_1e21_V_per_m2": 25.1, "asymmetry": 0, "Vzz_axis": "along c"}}}, "structure": {"cell": {"a": 7.099, "c": 3.63}, "sites": [["Hf", "3f", 0.3918, 0, 0], ["Pt", "1a", 0, 0, 0], ["Au", "2d", "1/3", "2/3", 0.5], ["Zn", "3g", 0.7379, 0, 0.5]], "relaxed_in": "r²SCAN", "starting_structure": "a calculated one from the Open Quantum Materials Database"}, "ground_state": {"method": "r²SCAN", "program": "dft", "energy_above_hull_meV_per_atom": 40, "magnetic_order": "none"}, "notes_on_the_results": {"notes": ["The parameters are for atoms at rest. Velocities are for the γ ray of 77.3 keV. The splitting has the sign of eQVzz, for the ground level's tabulated quadrupole moment Q of +547 mb (Stone, IAEA, INDC(NDS)-0833, 2021).", "At Au the isomer shift comes out as +6.21 mm/s.", "By Löwdin's projections in the DFT code, Au's d orbitals hold 9.47 electrons, and dxy + dx²−y² − (dxz + dyz)/2 − dz² is +0.01, with z along the axis of Vzz. These counts move charge from anions to cations, so they compare only between sites with like neighbours, and to about 0.03 electron. A positive imbalance makes Vzz more positive, but uneven p orbitals, which aren't counted, often outweigh it.", "The isomer shift is against a source in Pt, from the density at the nucleus by a straight line that is fitted to the measured shifts of 12 sites. It misses those by nearly a fifth of their range, so the shift isn't given as a value."]}, "run_times": {"this_property": ["r²SCAN single point with electric field gradients (9 atoms, 3,312 k-points): 91 s on 4 vCPUs (Intel Xeon).", "r²SCAN single point with electric field gradients on a coarser k-mesh as a check (9 atoms, 1,458 k-points): 95 s on 4 vCPUs (Intel Xeon).", "r²SCAN single point (9 atoms, 686 k-points): 41 s on 4 vCPUs (AMD EPYC).", "Together these used 15 vCPU-minutes."]}}